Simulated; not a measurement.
{"formula": "La2Pd3Zn6", "space_group": "P-62m", "property": "orbital make-up of the electronic states", "method": {"name": "r²SCAN, with Löwdin's projections of the states", "program": "our DFT code", "known_error": "In our tests on 61 crystals, our DFT code and VASP agreed within 0.05 eV on a centre and 1 point on a share nine times in ten, but another choice of orbitals often changes a share by 10 to 60% of itself, and typically moves a centre by 0.1 eV, or by 0.3 for an early metal's d and 0.7 for a metal's p."}, "notes": ["Our DFT code projects the states on free atoms' orbitals, made orthogonal by Löwdin's method, and our own script averages over energy, so counts and shares are approximate.", "A shell's centre is the mean energy of the middle 80% of its filled states, over all its element's atoms, and its marks are the means around their 10% and 90% points. Its count includes its share of the bonds, so a formally empty shell has one too.", "In our tests against measurement (in arXiv:1505.05245 and arXiv:2007.11150), r²SCAN put the d states of Zn and Cd 1.6 to 3.2 eV too high.", "Energies are from the Fermi level, and states are counted down to −12 eV, or −17 for La 5d and Zn 3d. A shell may have gaps between its marks, so its centre is a mean and needn't be a level. Weight in a distant band can pull a mark far out, and the centre too.", "Densities of states are of both spins, and are converged to about 5%, except beside narrow peaks and in dips. Those at the Fermi level are averaged over about 0.1 eV, so beside a steep edge they take in its tail.", "The d shell of La is wide enough to take in part of the neighbours' states, so its weight in the filled states and at the Fermi level can be too high.", "The f shell of La is empty in the free atom, so its count is mixed in from other states, and its weight in the filled states and at the Fermi level depends much on the projection."], "caution": "Some of these results are doubtful; see the notes after them.", "structure": {"cell": {"a": 7.737, "c": 4.045}, "sites": [["La", "2c", "1/3", "2/3", 0], ["Pd", "3g", 0.3919, 0, 0.5], ["Zn", "3f", 0.1881, 0, 0], ["Zn", "3g", 0.7286, 0, 0.5]], "relaxed_in": "r²SCAN", "starting_structure": "a calculated one from the Alexandria database"}, "values": {"filled_shells": {"La 5d": {"electrons_per_atom": 2.3, "centre_eV": -2.49, "lower_mark_eV": -5.4, "upper_mark_eV": -0.3}, "La 4f": {"electrons_per_atom": 0.2, "centre_eV": -1.95, "lower_mark_eV": -4.4, "upper_mark_eV": -0.2}, "Pd 4d": {"electrons_per_atom": 9.4, "centre_eV": -3.4, "lower_mark_eV": -4.6, "upper_mark_eV": -2.4}, "Zn 3d": {"electrons_per_atom": 10.0, "centre_eV": -7.46, "lower_mark_eV": -8.0, "upper_mark_eV": -7.0}}, "states_at_the_fermi_level_per_eV_per_atom": 0.51, "mean_states_per_eV_per_atom_in_ranges_from_the_fermi_level": {"−1.5 to 0 eV": 0.38, "−0.3 to 0 eV": 0.44, "0 to 0.3 eV": 0.51, "0 to 1.5 eV": 0.59}, "shares_at_the_fermi_level_percent": {"La 5d": 32, "Pd 4d": 8, "La 4f": 5, "Zn 3d": 1, "the rest": 54}, "states_at_the_fermi_level_per_eV_per_atom_of_its_element": {"La 5d": 0.91, "La 4f": 0.13, "Pd 4d": 0.15, "Zn 3d": 0.007}}, "ground_state": {"method": "r²SCAN", "program": "our DFT code", "energy_above_hull_meV_per_atom": 65, "magnetic_order": "none"}, "notes_on_the_results": {"notes": ["Within 1.5 eV of the Fermi level the density of states, per eV and atom and averaged over about 0.1 eV, is highest (0.75) at +1.45 eV. Within 1.5 eV of the Fermi level it is lowest (0.24) at −1.15 eV.", "The rest of the states lies in shells that aren't named, such as most elements' outer s, or in no orbital, as between the atoms. At the Fermi level it is so large that the named shells are a poor description. Most metals' empty p shells aren't projected on, so their neighbours' counts and shares take in part of that weight."]}, "run_times": {"this_property": ["Our DFT code, r²SCAN single point with density of states (11 atoms, 324 k-points, 1,600-point k-mesh for the density of states): 39 s on 16 vCPUs (AMD EPYC)."]}}